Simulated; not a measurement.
{"formula": "TiNiIrPt", "space_group": "Pmmm", "property": "optical response and colour of a metal", "method": {"name": "r²SCAN", "program": "dft", "known_error": "In our tests on 21 metals, its reflectance near 633 nm missed the measured one by 4 percentage points in the median, but by 19 to 28 in copper, TiN and AuAl₂, and in an earlier test by 38 in VN."}, "notes": ["The spectrum is that of independent particles, without local fields or spin–orbit coupling. The free electrons' damping isn't calculated, but taken as 0.1 eV. The transitions between bands are smeared by 0.1 eV, and their lifetimes, which would smooth peaks and dips, are left out.", "A reflectance is a flat surface's at normal incidence, and the colour is that of its mirror reflection in daylight. They and ε are means over polarisations. The film is free-standing and has that mean ε, and the sunlight is AM1.5G. The sphere is far smaller than the wavelength, and a value for a range is a mean over photon energy.", "These are the figures of the magnetic order that is given, and can change much with that order. The plasma energy and colour can be far off if the moments are false.", "The lowest plasmon is taken as the first energy at which ε₁ rises through zero with an ε₂ under 2, or under 5 if that zero is sharp.", "The remaining notes are on the crystal's structure and ground state.", "r²SCAN can give a metal moments that are too large, or that the real one lacks, and can choose the wrong order."], "values": {"unscreened_plasma_energy_of_free_electrons_eV": 3.88, "least_unscreened_plasma_energy_over_polarisations_eV": 3.26, "polarisation_of_plasmon_and_onset": "along c", "lowest_plasmon_eV": null, "interband_onset_eV": null, "reflectance_percent": {"450 nm": 66, "550 nm": 66, "633 nm": 63, "650 nm": 63}, "permittivity_at_633_nm": {"ε1": 19, "ε2": 50}, "interband_ε2": {"0.5 eV": 21, "0.75 eV": 26, "1 eV": 29, "1.25 eV": 35, "1.5 eV": 39, "2 eV": 51, "3 eV": 32, "5 eV": 6.7}, "colour_CIELAB": {"L*": 85, "a*": -1, "b*": 0, "C*": 1}, "sunlight_absorbed_by_an_opaque_piece_percent": 38, "daylight_through_a_10_nm_film_percent": 7, "width_of_hyperbolic_range_eV": 0.0, "absorption_of_a_small_sphere_in_water_um2_per_um3": {"400 to 700 nm": 6.3, "700 to 1350 nm": 2.2}, "mean_interband_ε2_from_800_to_2500_nm": 30}, "structure": {"cell": {"a": 3.657, "b": 3.805, "c": 3.929}, "sites": [["Ti", "1a", 0, 0, 0], ["Ni", "1g", 0, 0.5, 0.5], ["Ir", "1f", 0.5, 0.5, 0], ["Pt", "1d", 0.5, 0, 0.5]], "relaxed_in": "r²SCAN", "starting_structure": "a calculated one from the Alexandria database"}, "ground_state": {"method": "r²SCAN", "program": "dft", "energy_above_hull_meV_per_atom": 2, "magnetic_order": "ferromagnetic"}, "notes_on_the_results": {"notes": ["The free electrons' plasma energy is 3.88 eV (3.3 along a, 3.8 along b and 4.5 along c). The plasmon is given for light polarised along c, where the crystal conducts best. That polarisation's ε₁ first rises through zero at 0.58 eV, but with an ε₂ of 42 that is too damped to count as a plasmon. That polarisation has no plasmon up to 24 eV.", "Up to 8 eV, the mean ε₂ of the transitions between bands has a local peak of 52 at 2.1 eV. For light polarised along c, the ε₂ of the transitions between bands is already over 1 at 0.3 eV, the lowest energy that is looked at, so no onset is given.", "At 633 nm, depending on the polarisation, it reflects 67% along a, 63% along b and 60% along c, a contrast of 7 points.", "The absorption of a small sphere of it in water has no strong, clear peak between 0.5 and 5 eV, but rises to 73 μm² per μm³ by 5 eV. The sphere's plasmon needs ε₁ near −3.5 and a small ε₂.", "From 2.18 eV to 2.76 eV, ε₁ is negative for one polarisation and positive for another, and that is the widest of several such stretches. But to count as hyperbolic it has to be larger in size than ε₂ in both, and no such range is 0.05 eV wide. Within that stretch it comes nearest at 2.27 eV, where ε is −9.8 + 61i along a, 6.9 + 47i along b and 4.8 + 36i along c."]}, "run_times": {"this_property": ["r²SCAN single point with independent-particle optics (4 atoms, 4,056 k-points, 2,028-point k-mesh for the optics, 71 bands, k·p interpolation between the k-points, spin-polarised): 69 s on 16 vCPUs (AMD EPYC)."]}}